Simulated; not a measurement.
{"material": "amorphous SiO₂/largely crystalline HfO₂ with an oxide layer of 50% Ac and 50% Hg", "family": "dipole layers between amorphous silica and largely crystalline hafnia", "design": {"dopant": "Hg", "codopant": "Ac", "share": 50}, "added_cations_1e14_per_cm2": {"Ac": 3.63, "Hg": 3.63}, "method": "Learned potentials made this structure. NEP89 quenched the two films, and PET-MAD relaxed them, and then, with every mass set to 25 u, melted the middle of the stack at 5000 K, held it at 3200 K for 4.5 ps, cooled it to 1400 K in 9 ps and then to 100 K, and relaxed it. r²SCAN at 500 eV (PAW, Γ point, dipole correction) then relaxed it for up to 12 steps, towards 0.12 eV/Å. Atoms tagged 0 stayed where the potentials put them, and those tagged 2 moved as one body. The undoped stacks' and crystalline oxides' values were calculated beforehand in the DFT code, with the same PAW files. A threshold shift is the vacuum step of a blank, which is the same stack with a layer of HfO₂, less this stack's.", "check_against_measurements": "This method missed its check: for six elements, differences between mean shifts were 0.32 V off, where 0.25 was allowed and predicting no change gives 0.44. That supports a large change's direction, and not its size. The other quantities are unchecked. No measured shift was compared for Ac. No measured shift was compared for Hg.", "limits": "There is no silicon channel, gate metal or fixed charge, and the layer was put at the interface by hand. The potentials have no explicit long-range electrostatics. PET-MAD's energies favour large dipoles more than r²SCAN's do, so it probably exaggerates differences between layers. The slab's free faces can set its gap. The melt's height is fixed by an assumed volume for each oxide, which the added thickness mostly repeats.", "note": "This is one small glass. Its step scatters from glass to glass by 0.6 to 1.2 V, depending on the layer, so only the mean of many is a prediction. A state's shares are as the DFT code divides it among the atoms, and another division would give other shares.", "zero_of_the_shifts": "The blank only adds HfO₂ to HfO₂, which should shift nothing, yet its vacuum step lies 0.26 ± 0.05 V from that of the stack with no layer, for an unknown cause. So the zero of these shifts is unsure by about that much, and those from the blank were mostly more negative than the measured ones.", "r2SCAN": {"vacuum_step_hafnia_less_silica_eV": -0.425, "slab_gap_eV": 1.101, "highest_filled_state_shares": {"O": 0.96, "Si": 0.0, "Hf": 0.04, "Ac": 0.0, "Hg": 0.0}, "lowest_empty_state_shares": {"O": 0.53, "Si": 0.01, "Hf": 0.03, "Ac": 0.01, "Hg": 0.42}, "threshold_shift_V": -0.582, "largest_force_left_eV_per_angstrom": 1.399, "dopants": {"Ac": {"effective_coordination_number": 6.1, "oxygen_bond_angstrom": 2.556, "share_of_its_oxygens_on_Si": 0.3, "share_of_its_oxygens_on_Hf": 0.65}, "Hg": {"effective_coordination_number": 3.15, "oxygen_bond_angstrom": 2.209, "share_of_its_oxygens_on_Si": 0.25, "share_of_its_oxygens_on_Hf": 0.75}}, "Si_O_Si_bridges": 45, "oxygens_on_one_Si": 6, "O_O_bonds": 0}, "structure_from_the_learned_potentials": {"cell_angstrom": [10.5, 10.5, 29.0], "elements": "O Si O Si O O O O O O Si O Si O O O O Si O Si O O O Si O O Si O O O O Si Si Si O O Si O Si O O O O O O O Si Si Si O Si O Si Si O Si O O O O Si O Si Si O O O O O O Si O O Hf O O Hf Hf Hf Hf O Hf O O Hf O Hf Hf Hf Hf O Hf O O O Hf O O Hf Hf O O O O O O O O O O O Hf Hf O O O O O Hf O Hf Hf O Hf Hf O O O Hf O O O O O O O Hf O O O O O O O Ac O O Ac Ac Hg O O O Hg O O O Ac O Hg Hg O", "tags": "011100111010010010100100011001100000111000110001110100000111101111111011211212222112122221111221122112222122121211212221211211122221121111121211111111111111111111", "positions_angstrom": [[3.092, 1.121, 7.386], [9.465, 8.457, 11.274], [5.414, 5.481, 9.521], [5.835, 9.569, 10.581], [2.183, 6.984, 5.594], [3.866, 6.94, 7.635], [1.316, 3.656, 11.556], [9.948, 8.18, 9.741], [2.659, 10.218, 12.025], [9.058, 6.115, 8.304], [2.757, 9.551, 10.568], [5.565, 9.463, 7.227], [1.804, 0.98, 8.351], [9.989, 4.997, 12.903], [3.583, 2.873, 5.571], [0.832, 9.074, 6.233], [10.061, 3.39, 9.666], [8.568, 6.41, 6.793], [1.95, 10.198, 9.308], [7.041, 9.083, 7.789], [3.903, 4.361, 7.868], [7.051, 7.45, 14.02], [1.005, 6.893, 7.906], [4.42, 4.039, 6.354], [9.868, 6.897, 5.904], [6.169, 8.659, 11.896], [6.2, 1.885, 12.071], [9.535, 0.22, 5.225], [8.294, 2.97, 7.854], [0.052, 8.43, 12.466], [4.322, 9.379, 10.086], [8.001, 0.454, 5.757], [0.483, 0.132, 5.959], [3.167, 1.306, 5.78], [6.786, 10.088, 5.02], [8.024, 4.979, 6.17], [2.842, 6.832, 11.333], [6.374, 5.827, 11.94], [6.252, 4.773, 10.729], [7.524, 7.674, 7.035], [7.779, 2.079, 5.579], [0.487, 0.898, 7.406], [6.871, 9.104, 9.398], [6.123, 10.061, 15.419], [7.997, 10.326, 7.287], [5.934, 3.531, 6.561], [3.774, 6.914, 5.99], [8.503, 3.175, 9.404], [0.689, 2.629, 10.509], [8.363, 7.345, 11.63], [7.532, 3.424, 6.503], [3.988, 7.278, 12.306], [3.947, 5.738, 8.742], [5.308, 9.598, 5.63], [4.627, 8.132, 5.279], [0.841, 7.464, 6.382], [4.285, 0.281, 5.213], [7.879, 1.653, 12.48], [5.692, 1.645, 13.569], [8.791, 9.946, 11.289], [8.844, 1.027, 11.289], [4.343, 5.45, 5.526], [10.356, 6.742, 9.09], [6.958, 7.269, 12.444], [7.684, 4.362, 10.085], [2.111, 8.068, 10.6], [1.773, 2.188, 9.424], [3.005, 5.823, 10.031], [10.43, 1.451, 11.406], [1.712, 0.873, 5.148], [0.589, 5.118, 11.762], [5.791, 3.305, 11.382], [3.724, 3.186, 21.974], [7.379, 0.846, 14.645], [6.316, 3.148, 19.094], [8.924, 8.433, 23.928], [6.881, 6.659, 19.467], [10.221, 3.182, 23.556], [2.31, 8.434, 22.456], [4.973, 3.182, 23.558], [6.445, 10.182, 22.166], [9.93, 1.341, 16.984], [8.026, 1.824, 16.206], [8.974, 6.681, 21.971], [1.36, 3.162, 19.127], [8.924, 1.435, 23.928], [10.221, 6.681, 23.556], [10.222, 10.181, 23.557], [7.558, 1.432, 22.453], [8.493, 3.252, 19.679], [1.579, 5.002, 18.016], [4.674, 3.782, 19.957], [1.347, 2.265, 17.284], [8.973, 10.181, 21.971], [3.675, 8.435, 23.932], [10.08, 5.708, 17.955], [2.707, 10.1, 17.868], [3.675, 4.939, 23.932], [2.309, 4.935, 22.457], [4.662, 6.081, 16.961], [8.724, 4.08, 17.681], [0.865, 4.932, 23.979], [3.675, 1.435, 23.931], [8.925, 4.934, 23.929], [1.196, 6.684, 22.168], [1.806, 6.04, 12.327], [8.975, 3.182, 21.97], [6.118, 8.431, 23.976], [2.212, 1.405, 20.294], [6.446, 3.182, 22.168], [3.502, 2.97, 18.701], [4.972, 10.181, 23.558], [3.241, 10.27, 19.799], [7.026, 8.456, 20.294], [6.117, 1.432, 23.979], [7.504, 4.992, 20.365], [1.196, 3.182, 22.169], [1.196, 10.184, 22.168], [7.559, 4.932, 22.453], [0.068, 9.966, 16.726], [2.308, 1.434, 22.457], [1.574, 8.658, 17.056], [4.803, 5.687, 19.22], [7.558, 8.433, 22.453], [7.0, 10.334, 19.539], [10.468, 1.884, 15.033], [7.721, 1.454, 20.389], [3.724, 10.184, 21.973], [4.972, 6.682, 23.557], [6.445, 6.682, 22.166], [3.724, 6.685, 21.972], [8.591, 6.874, 18.582], [2.594, 8.409, 20.281], [0.867, 8.433, 23.98], [7.996, 10.153, 17.93], [5.08, 0.177, 19.216], [2.426, 6.526, 19.367], [2.514, 4.747, 20.367], [9.863, 6.566, 16.108], [0.867, 1.432, 23.98], [4.335, 6.869, 15.201], [6.117, 4.931, 23.978], [10.238, 4.42, 19.657], [1.808, 8.333, 15.132], [0.852, 10.398, 13.848], [5.916, 0.626, 11.079], [0.21, 5.792, 10.333], [8.015, 8.397, 16.224], [4.333, 9.002, 13.978], [10.195, 6.931, 14.051], [8.807, 10.042, 14.483], [3.22, 7.281, 17.683], [0.772, 7.404, 18.499], [6.882, 3.886, 16.786], [6.283, 7.021, 17.484], [2.961, 0.374, 14.899], [9.98, 1.983, 18.929], [3.685, 1.701, 16.592], [8.174, 1.698, 9.996], [2.686, 5.584, 14.709], [0.99, 3.665, 14.778], [4.88, 4.122, 16.361]]}, "structure_after_r2SCAN": {"cell_angstrom": [10.5, 10.5, 29.0], "elements": "O Si O Si O O O O O O Si O Si O O O O Si O Si O O O Si O O Si O O O O Si Si Si O O Si O Si O O O O O O O Si Si Si O Si O Si Si O Si O O O O Si O Si Si O O O O O O Si O O Hf O O Hf Hf Hf Hf O Hf O O Hf O Hf Hf Hf Hf O Hf O O O Hf O O Hf Hf O O O O O O O O O O O Hf Hf O O O O O Hf O Hf Hf O Hf Hf O O O Hf O O O O O O O Hf O O O O O O O Ac O O Ac Ac Hg O O O Hg O O O Ac O Hg Hg O", "tags": "011100111010010010100100011001100000111000110001110100000111101111111011211212222112122221111221122112222122121211212221211211122221121111121211111111111111111111", "positions_angstrom": [[3.092, 1.121, 7.386], [9.366, 8.58, 11.088], [5.429, 5.571, 9.468], [5.78, 9.597, 10.517], [2.183, 6.984, 5.594], [3.866, 6.94, 7.635], [1.289, 3.691, 11.538], [9.915, 8.264, 9.598], [2.648, 10.209, 11.967], [9.058, 6.115, 8.304], [2.722, 9.513, 10.524], [5.565, 9.463, 7.227], [1.804, 0.98, 8.351], [9.949, 5.075, 12.865], [3.583, 2.873, 5.571], [0.832, 9.074, 6.233], [10.061, 3.483, 9.625], [8.568, 6.41, 6.793], [1.913, 10.194, 9.293], [7.041, 9.083, 7.789], [3.903, 4.361, 7.868], [7.209, 7.46, 13.892], [1.005, 6.893, 7.906], [4.42, 4.039, 6.354], [9.868, 6.897, 5.904], [6.15, 8.755, 11.873], [6.076, 1.953, 11.935], [9.535, 0.22, 5.225], [8.294, 2.97, 7.854], [-0.064, 8.592, 12.308], [4.281, 9.363, 10.016], [8.001, 0.454, 5.757], [0.483, 0.132, 5.959], [3.167, 1.306, 5.78], [6.786, 10.088, 5.02], [8.024, 4.979, 6.17], [2.841, 6.832, 11.295], [6.359, 5.866, 11.902], [6.23, 4.838, 10.672], [7.524, 7.674, 7.035], [7.779, 2.079, 5.579], [0.487, 0.898, 7.406], [6.85, 9.096, 9.39], [6.082, 10.21, 15.286], [7.997, 10.326, 7.287], [5.934, 3.531, 6.561], [3.774, 6.914, 5.99], [8.497, 3.276, 9.38], [0.663, 2.688, 10.466], [8.285, 7.433, 11.418], [7.532, 3.424, 6.503], [4.04, 7.358, 12.138], [3.947, 5.738, 8.742], [5.308, 9.598, 5.63], [4.627, 8.132, 5.279], [0.841, 7.464, 6.382], [4.285, 0.281, 5.213], [7.754, 1.751, 12.385], [5.532, 1.726, 13.425], [8.679, 10.05, 11.141], [8.747, 1.124, 11.219], [4.343, 5.45, 5.526], [10.349, 6.776, 9.072], [6.928, 7.332, 12.322], [7.686, 4.456, 10.073], [2.056, 8.037, 10.551], [1.755, 2.201, 9.414], [2.991, 5.775, 10.029], [10.334, 1.532, 11.341], [1.712, 0.873, 5.148], [0.608, 5.161, 11.766], [5.703, 3.369, 11.245], [3.64, 3.539, 21.605], [7.279, 1.044, 14.483], [6.271, 3.516, 18.798], [8.841, 8.785, 23.559], [6.863, 6.982, 19.107], [10.138, 3.534, 23.188], [2.226, 8.787, 22.087], [4.89, 3.535, 23.189], [6.361, 10.535, 21.797], [9.708, 1.494, 16.81], [7.788, 2.099, 16.034], [8.89, 7.034, 21.602], [1.369, 3.407, 18.726], [8.84, 1.787, 23.559], [10.137, 7.034, 23.187], [10.139, 10.534, 23.188], [7.474, 1.785, 22.084], [8.464, 3.569, 19.374], [1.638, 5.306, 17.542], [4.62, 4.081, 19.65], [1.208, 2.62, 16.873], [8.89, 10.534, 21.602], [3.592, 8.788, 23.563], [10.119, 5.967, 17.742], [2.685, 10.507, 17.606], [3.591, 5.291, 23.563], [2.225, 5.288, 22.088], [4.61, 6.289, 16.695], [8.732, 4.363, 17.378], [0.782, 5.285, 23.61], [3.591, 1.788, 23.562], [8.841, 5.286, 23.56], [1.112, 7.037, 21.798], [1.837, 6.057, 12.368], [8.891, 3.535, 21.601], [6.034, 8.784, 23.607], [2.169, 1.748, 19.94], [6.363, 3.534, 21.799], [3.487, 3.238, 18.359], [4.889, 10.534, 23.188], [3.274, 10.648, 19.499], [7.03, 8.778, 19.905], [6.033, 1.784, 23.61], [7.521, 5.348, 19.991], [1.112, 3.535, 21.8], [1.112, 10.537, 21.799], [7.476, 5.285, 22.084], [0.047, 10.196, 16.467], [2.224, 1.786, 22.088], [1.609, 9.02, 16.896], [4.747, 6.013, 18.944], [7.474, 8.785, 22.084], [7.03, 10.665, 19.206], [10.112, 2.058, 14.838], [7.652, 1.806, 20.032], [3.64, 10.536, 21.604], [4.888, 7.034, 23.188], [6.361, 7.034, 21.797], [3.641, 7.038, 21.603], [8.55, 7.187, 18.099], [2.566, 8.795, 19.914], [0.783, 8.785, 23.611], [8.132, 10.566, 17.636], [5.115, 0.482, 18.83], [2.513, 6.899, 19.124], [2.446, 5.073, 19.983], [10.02, 6.191, 15.624], [0.783, 1.784, 23.612], [4.081, 6.882, 14.914], [6.033, 5.284, 23.61], [10.288, 4.728, 19.317], [1.721, 8.516, 14.966], [0.764, 10.649, 13.751], [5.832, 0.677, 10.955], [0.196, 5.888, 10.371], [8.004, 8.62, 16.011], [4.228, 9.143, 13.808], [9.894, 7.225, 13.747], [8.702, 10.246, 14.305], [3.246, 7.639, 17.411], [0.769, 7.685, 18.201], [6.887, 4.272, 16.482], [6.166, 7.372, 17.169], [2.874, 0.487, 14.809], [9.957, 2.275, 18.672], [3.898, 1.867, 16.334], [8.101, 1.811, 9.944], [1.98, 6.243, 14.923], [-0.069, 4.135, 15.009], [4.88, 4.364, 16.071]]}, "run_times": ["melt and quench of 2 cells with the learned potential PET-MAD, 64 runs (162 atoms): 2,187 to 12,971 s each on 4 vCPUs (AMD EPYC, Intel Xeon).", "r²SCAN relaxation, 117 runs (162 atoms): 395 to 4,771 s each on 16 vCPUs (AMD EPYC, Intel Xeon).", "HSE06 single point (162 atoms): 1,364 s on 16 vCPUs (AMD EPYC)."]}